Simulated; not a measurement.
{"film": "Rh", "face": "Rh(111)", "precursor": "Rh(EtCp)(CO)2", "co_reactants": ["HI", "H2"], "abbreviations": {"EtCpH": "1-ethylcyclopentadiene, C7H10", "EtCp": "ethylcyclopentadienyl, C7H9"}, "about": "A calculated cycle of thermal atomic layer deposition (ALD), in growth on one face of the film itself, so it says nothing of nucleation on another material. Its values are calculated, and use a measurement only where they say so. The precursor and the process may never have been tried, and volatility wasn't calculated. * marks an adsorbed species, (g) a gas and (s) a solid. Formulas show which atoms are joined, and no multiple bonds.", "caveat": "In rev-vdW-DF2's tests of this slab with Cl, CO and an adatom, a finer k-mesh than the energies' moved an energy of adsorption by up to 0.01 eV (0.6%), a wider cell (where the site was the same) by 0.04 eV (2.1%), and more held layers by 0.06 eV (3.0%), where the percentages are of those energies' mean size. The clean slab has no moment in rev-vdW-DF2, but r²SCAN+rVV10 has a magnetic state that is 3 meV an atom lower, which isn't used.", "series": ["Thermal ALD on Rh(111) with HI and then H2, in which the metal's precursor changes", "Thermal ALD on Rh(111) from Rh(EtCp)(CO)2, in which the co-reactant changes", "Thermal ALD from Rh(EtCp)(CO)2 and HI and then H2, in which the film or its face changes"], "conditions": "Rh(EtCp)(CO)2 at 10 Pa for 2 s, then HI at 100 Pa for 10 s, then H2 at 100 Pa for 10 s, each followed by 5 s in vacuum.", "method": {"slab": "The slab was cut from the crystal at rev-vdW-DF2's lattice (a = 3.811 Å), and is 6.6 Å thick, with its lowest 50% of atoms held.", "dft": "Plane-wave PAW DFT in our DFT code. Each adsorbed fragment and each step was calculated alone on a slab about 11 to 14 Å wide. Learned potentials proposed poses and paths, and rev-vdW-DF2 gave the structures and the adsorbates' harmonic vibrations. r²SCAN+rVV10, optB88-vdW and RPBE are single points on those. optB88-vdW is close kin to rev-vdW-DF2, so their agreement shows little. RPBE has no dispersion, and can leave a molecule unbound on those structures, which acts as a false barrier to its landing, so its kinetics means little for bulky precursors.", "network": "The steps were listed by rule: the loss of each ligand, the scissions of small fragments, chosen transfers of H and of ligands, and the ways to volatile products. A step outside that list may be faster. A metal complex or silane that any of our cycles doses is taken only in the pose in which it lands, even where a step makes it on the face. Some have a form that is lower by 0.2 to about 2 eV, so such a step can be far too slow. A larger ligand breaks down only by the one or two routes that a rough search with the learned potential PET-MAD found easiest, and takes H in one order. That choice matters: for one Ru precursor, adding other cycles' carbon fragments cut the growth 7 to 600 times, and the precursor's own deposition thousands of times.", "rates": "Harmonic transition-state theory, on the adsorbates' own modes less a saddle's lowest, with those under 50 cm⁻¹ raised to that, and ideal gases with their full entropy. There's no tunnelling, and equivalent paths count once. Diffusion and a molecule's landing in its adsorbed state are assumed to have no barrier. An atom joins or leaves a solid, with no barrier, as a bare adatom. On a flat face a lone one usually lies well above the solid, so the last ligand may leave more easily at a real step or island. A metal atom can also do so with one of the face's O, as at a kink, and in a further run with one halogen. Either can give etching, which may or may not be real. Where DFT's layers of a compound film's own elements, or of Al or Zn, gather into islands, atoms also pass straight between those and the solids, which can speed etching as well as growth, though a step's values are a lone adatom's. Other atoms first have to leave theirs.", "simulation": "Our own mean-field rate equations, with 15 sites a nm² and nothing fitted to measurements, ran from the clean face for up to 100 cycles. Residues can go on building up for thousands, so even a growth that isn't marked as still changing may later fall, or stop. By-products never return, one with a metal, Si or B but no C or H leaves no faster than its vapour pressure in that functional allows (where it isn't also a reactant, and the calculated solids and 100 Pa of O2 can make it up; RPBE's is often many powers of ten above the others', and can give false etching), and the face keeps its structure. In a cycle, residues stay on top and block the face, and a solid that their chemical potentials favour is only noted. The precursor was also run by itself, on the steps that all its cycles on this face share, and once more with its metal's carbides, nitrides, oxides and phosphides free to grow and one atomic layer of the film within reach. Any carbon of its own can also become graphite, with no barrier, in a third such run, and in no other. In those three its own O, and its N except on a nitride, are crowded as its other fragments are. No other solid has a surface of its own, so the model can miss the growth of an oxide that ends a real window. The cycles ended sooner only where they repeated exactly, or were very slow to integrate. Any others are marked as still changing if their deposit varied by over 5% plus 0.005 atoms a nm² in the last 30, unless they swing. A swing's mean can depend on the time steps. Bare foreign adatoms that are under 1e-20 a site name no solid, unless the face also holds islands of them, or bare carbon chains.", "crowding": "A fragment's binding weakens as in DFT's layers of it, or of one with the same two or more atoms other than H, and steeply beyond the densest, which a small cell can make too sharp for a large ligand. Any other, and NH3, is raised by the layer's spreading pressure times its van der Waals footprint, and if it's volatile by at most its binding. Any attraction in DFT's layers is left out, unless single atoms gather into islands. A gas with a calculated vapour pressure counts as volatile above 1e-4 Pa, a sharp switch that can itself start or stop the growth. Only this cycle's own layers lend their curves, so another cycle on this face may crowd the same fragment differently. A molecule that may lie on top of the layer takes almost no room, so one that evaporates slowly can pile up past a layer. A metal complex's saddle is raised as its reactants are, and any other by the mean of its two sides. There are no hydrogen bonds between unlike species, so NH3 and H2O are hindered too much. In 5678 of our rev-vdW-DF2 calculations of a fragment or a saddle in a layer of another, made after this rule was chosen, the mean rise was 0.52 eV, and 0.80 eV by this rule, whose mean error was 0.50 eV (77% of the rises' mean size). 40% of those layers were of O, CO, Cl or F, and 75% on pure metals. A full layer can jam, since a step's products need their whole size in it, which can give a false lack of growth. Growth can be very sensitive to those sizes: making one residue 7% smaller cut one cycle's a hundredfold, and giving fragments that differ only in H their own sizes, in place of one, moved some onsets by over 200 K, in several functionals alike. The model also assumes that H crowds only H, that bare metal atoms crowd only each other, that a co-reactant's own O, N, halogen, Si, B, Al or Zn species crowd only each other (but for O beside a halide or oxide precursor), and that all the rest crowd each other. In DFT's layers those groups do crowd each other. The assumption stands in for a real layer's defects and for reactions on top of it, so the groups' amounts can add up to more than a real face holds. One further run has a single group. Where a layer was calculated in two cells, and its lone fragment binds more strongly in the wider one than in the narrower, that gain counts as part of the crowding here, also for the fragments that take its curve, and so isn't in the printed steps."}, "checks_against_measurements": ["This model missed our pass mark against published processes (70% of each outcome right, and temperatures within 50 K, better than guessing their median and 75% in order). So did an earlier version, whose cases guided its changes. It ran at its own doses, on flat faces, and is fitted to no case, but wasn't built blind to any. Growth counted, self-limited or not, at any temperature that the paper tried, unless one foreign solid stayed favoured. The figures are rev-vdW-DF2's. Its new cases are too few for a pass. Of 6 processes that grew the metal, it grew it in 3, but all of those are just old cases with one more dose. In 6 that grew an oxide or a nitride, it grew no metal, but nothing else either. For 7 precursors, its temperatures of decomposition were a mean 219 K from the published ones (42% of the absolute temperature; +162 K with its sign), or 120 K (23%; +40 K) if their carbon can become graphite, against 85 K for guessing their median. Many of the published ones are only upper bounds, and one is disputed. On the old cases, which are no test of the changes, it grew the metal in 19 of the 24 that did (RPBE in 4, and rev-vdW-DF2 in 2 if every adsorbate crowds every other), and wrongly in 3 of the 11 that didn't. It was off by 78 K (16%; +58 K) in 18 lowest reported temperatures of growth, against 47 K for guessing, and by 267 K (50%; +255 K) in 8 of decomposition, or 126 K (24%; +37 K) with graphite, against 86 K. Temperatures outside 50 to 650 °C count as those ends, and without graphite 9 of the 15 precursors didn't decompose below 650 °C. Most of the processes that grew the metal burn the ligands of Ru, Rh or Ir, and none confirms the model's growth from a chloride, or of a silicide or an aluminide.", "Against the tabulated enthalpies of 26 whole reactions of 12 precursors (halides, carbonyls and RuO₄), for each molecule of precursor, the mean absolute error was 1.57 eV (47% of the mean size) in rev-vdW-DF2, 1.59 (47%) in r²SCAN+rVV10, 1.94 (57%) in optB88-vdW and 1.76 (52%) in RPBE. Every one was too far uphill in every method, so the methods' spread doesn't show this error. VASP repeated three of them in all but RPBE, and was a further 0.05 to 0.36 eV uphill (2% to 13% of the error). In rev-vdW-DF2, 93 differences between them of over 0.3 eV (5.1 on average) were 15% off, and 95% had the right sign. So rev-vdW-DF2 missed our pass mark (0.5 eV and 15%). For 3 that burn two precursors' ligands, the mean absolute error was 5.53 eV (8.9% of the mean size) in rev-vdW-DF2, 4.46 (7.1%) in r²SCAN+rVV10, 5.67 (9.1%) in optB88-vdW and 4.88 (7.8%) in RPBE. So rev-vdW-DF2 missed our pass mark (the same).", "Against 15 barriers of small molecules on Ru, Rh, Ir and NiAl, derived from measurements (three are those of functionals that match molecular beams, one of them RPBE), the mean absolute error was 0.41 eV (46% of the mean size) in rev-vdW-DF2, 0.50 (55%) in r²SCAN+rVV10, 0.35 (39%) in optB88-vdW and 0.16 (18%) in RPBE. On average rev-vdW-DF2 put the 7 from the gas 0.56 eV (77%) too low, the 5 splittings on the surface 0.29 eV (31%) too low and the 3 recombinations 0.28 eV (22%) too high. In rev-vdW-DF2, 29 differences between them of over 0.2 eV (0.87 on average) were 58% off, and 86% had the right sign. So rev-vdW-DF2 missed our pass mark (0.2 eV and 25%, with differences under 50% off and 85% right in sign). RPBE met it. Trends between faces are barely tested. No measured case had a halogen, a precursor or a large ligand, or was on Mo or a silicide.", "Against 9 binding energies of H, O and small molecules on Ru, Rh and Ir, derived from measurements, the mean absolute error was 0.33 eV (29% of the mean size) in rev-vdW-DF2, 0.49 (43%) in r²SCAN+rVV10, 0.33 (29%) in optB88-vdW and 0.29 (25%) in RPBE. In rev-vdW-DF2, all of them were too strong. RPBE's error is mostly that of NH₃ and two alkanes, which it binds too weakly or not at all. In rev-vdW-DF2, 7 differences between them of over 0.2 eV (0.61 on average) were 25% off, and 100% had the right sign. So rev-vdW-DF2 missed our pass mark (0.2 eV and 25%, with differences under 50% off and 85% right in sign). Trends between faces are barely tested. No measured case had a halogen, a precursor or a large ligand, or was on Mo or a compound."], "this_network": {"fragments": 84, "steps": {"with a saddle": 111, "with no saddle on their lowest proposed path": 1, "with an estimated top": 1, "dropped, since a fragment of theirs falls apart by itself": 1}, "layers": 12}, "how_steps_are_given": "Each functional's list is the reaction energy and the barrier (electronic, in eV), and log10 of the rate constant per second at 200, 300 and 400 °C. All are for the bare face, and count from reactants that lie apart, so crowding changes them. A rate is the constant times each reactant's coverage, and a landing's is for one site at its dose's pressure. The bonds and the prefactor are rev-vdW-DF2's, and the prefactor goes with the electronic barrier at 300 °C. The lists of fastest steps rank only scissions, chosen transfers and desorption, and not additions or most other reverse steps, which may be faster.", "cycle": {"simulation": "rev-vdW-DF2's at 350 °C", "outcome": "self-limited growth", "its last cycle's balance for each Rh atom, to two figures, without traces but with side reactions, which an endless supply of gas can make huge": "Rh(EtCp)(CO)2(g) + 10000 HI(g) → Rh(s) + 0.34 cyclo[C(CHCH3)CHCHCHCH](g) + 0.11 C2H4(g) + 2 CO(g) + 5000 H2(g) + 5000 I2(g) + 4.4 CH4(g) + 0.76 I(g)", "doubt": "For its gases to leave at 350 °C, the model's crowding has to weaken their binding: I2's by at least 2.4 eV, I's by at least 1.5 eV and cyclo[C(CHCH3)CHCHCHCH]'s by at least 1.1 eV. On a real face they may stay, or react in another way.", "route": "One closed route along that cycle's net flows, for one unit of Rh. Others run beside it, so its net reaction needn't be the balance. On balance this route takes up no HI and H2.", "net": {"reaction": "Rh(EtCp)(CO)2(g) → Rh(s) + cyclo[C(CHCH3)CHCHCHCH](g) + 2 CO(g) + 1/2 H2(g)", "electronic energy, and free energy at 200, 300 and 400 °C with each gas at 1 bar, in eV": {"rev-vdW-DF2": [2.54, 0.55, 0.19, -0.17], "r²SCAN+rVV10": [2.8, 0.8, 0.44, 0.08], "optB88-vdW": [2.43, 0.44, 0.07, -0.28], "RPBE": [2.4, 0.4, 0.04, -0.32]}, "agreement": "The functionals agree on the sign at 300 °C, where they differ by up to 0.40 eV, or 216% of its mean size.", "by_other_methods": {"about": "Enthalpy at 298 K, partly from measurement. The gases and the solid's free atoms are in each method, in Gaussians, with rev-vdW-DF2's vibrations. The atoms condense by their elements' measured enthalpies of sublimation (CRC Handbook, 2000), and a compound forms from its elements in rev-vdW-DF2. It has no spin–orbit coupling, whose lowering of a heavy atom would put deposition further downhill. No rate or simulation uses it. Against the tabulated enthalpies of 12 reductions of gaseous halides and oxides by H₂, the mean absolute error was 0.46 eV (20% of the mean size) in ωB97M-V, 0.55 (23%) in ωB97M(2) and 0.35 (15%) in CCSD(T). So ωB97M-V missed our pass mark (0.5 eV and 15%). On the 26 reactions by which the slabs' methods were checked, the mean absolute error was 0.72 eV (21% of the mean size) in ωB97M-V, 0.85 (25%) in ωB97M(2) and 0.32 (9.4%) in CCSD(T). On the 3 that burn ligands, the mean absolute error was 1.68 eV (2.7% of the mean size) in ωB97M-V, 1.68 (2.7%) in ωB97M(2) and 0.32 (2.1%) in CCSD(T) (on the 1 that gave a value). No scored case had Rh or Ir.", "enthalpy_at_25_°C_eV": {"CCSD(T)": 1.85, "ωB97M-V": 1.44, "ωB97M(2)": 2.21}}}, "doses": [{"dose": "Rh(EtCp)(CO)2", "sum": "Rh(EtCp)(CO)2(g) → Rh(s) + cyclo[C(CHCH3)CHCHCHCH](g) + 2 CO(g) + 1/2 H2(g)", "steps": [{"step": "Rh(EtCp)(CO)2(g) → Rh(EtCp)(CO)2*", "rev-vdW-DF2": [-3.37, 0.0, 3.7, 3.7, 3.6], "r²SCAN+rVV10": [-3.89, 0.0, 3.7, 3.7, 3.6], "optB88-vdW": [-3.41, 0.0, 3.7, 3.7, 3.6], "RPBE": [-1.35, 0.0, 3.7, 3.7, 3.6]}, {"step": "Rh(EtCp)(CO)2* → Rh(EtCp)(CO)* + CO*", "rev-vdW-DF2": [-0.55, 0.04, 12.6, 12.6, 12.7], "r²SCAN+rVV10": [-0.57, 0.02, 12.8, 12.8, 12.8], "optB88-vdW": [-0.49, 0.04, 12.6, 12.6, 12.7], "RPBE": [-0.53, 0.1, 11.9, 12.1, 12.2], "bonds_at_the_saddle": "Rh–C 2.46 Å", "log10_prefactor": 13.0}, {"step": "Rh(EtCp)(CO)* → Rh(EtCp)* + CO*", "rev-vdW-DF2": [-0.06, 0.11, 11.5, 11.7, 11.9], "r²SCAN+rVV10": [-0.08, 0.08, 11.8, 12.0, 12.1], "optB88-vdW": [-0.01, 0.1, 11.6, 11.8, 12.0], "RPBE": [-0.15, 0.06, 12.0, 12.1, 12.2], "bonds_at_the_saddle": "Rh–C 2.71 Å", "log10_prefactor": 12.7}, {"step": "Rh(EtCp)* → Rh(cyclo[C(CHCH3)CHCHCHCH])* + H*", "rev-vdW-DF2": [-0.28, 0.82, 5.4, 6.6, 7.5], "r²SCAN+rVV10": [-0.47, 0.79, 5.7, 6.9, 7.7], "optB88-vdW": [-0.08, 0.92, 4.3, 5.7, 6.8], "RPBE": [0.58, 1.18, 1.5, 3.4, 4.8], "bonds_at_the_saddle": "C–H 1.57 Å", "log10_prefactor": 13.8}, {"step": "Rh(cyclo[C(CHCH3)CHCHCHCH])* → Rh* + cyclo[C(CHCH3)CHCHCHCH]*", "rev-vdW-DF2": [-0.01, 0.33, 9.3, 9.9, 10.3], "r²SCAN+rVV10": [0.01, 0.34, 9.1, 9.8, 10.2], "optB88-vdW": [-0.06, 0.29, 9.7, 10.2, 10.6], "RPBE": [0.03, 0.44, 8.1, 8.9, 9.4], "bonds_at_the_saddle": "Rh–C 2.57 Å", "log10_prefactor": 12.7}, {"step": "cyclo[C(CHCH3)CHCHCHCH]* → cyclo[C(CHCH3)CHCHCHCH](g)", "rev-vdW-DF2": [3.64, 3.64, -19.2, -12.5, -7.9], "r²SCAN+rVV10": [4.16, 4.16, -24.9, -17.2, -11.8], "optB88-vdW": [3.5, 3.5, -17.7, -11.3, -6.8], "RPBE": [1.64, 1.64, 2.0, 5.0, 7.1], "log10_prefactor": 19.4}, {"step": "CO* → CO(g)", "times": "2", "rev-vdW-DF2": [2.1, 2.1, -5.7, -1.9, 0.7], "r²SCAN+rVV10": [2.3, 2.3, -7.8, -3.7, -0.8], "optB88-vdW": [2.0, 2.0, -4.6, -1.0, 1.5], "RPBE": [1.58, 1.58, -0.2, 2.7, 4.6], "log10_prefactor": 16.6}, {"step": "2 H* → H2*, with no saddle by assumption", "times": "1/2", "note": "Many starts of H2* fell apart as they relaxed on the learned potential PET-MAD, so the simulation lets it split and rejoin with no saddle, beside any path that has one. DFT didn't test that.", "reaction_energy_eV": {"rev-vdW-DF2": 0.57, "r²SCAN+rVV10": 0.62, "optB88-vdW": 0.53, "RPBE": 0.53}}, {"step": "H2* → H2(g)", "times": "1/2", "rev-vdW-DF2": [0.47, 0.47, 9.4, 10.2, 10.7], "r²SCAN+rVV10": [0.65, 0.65, 7.4, 8.6, 9.3], "optB88-vdW": [0.39, 0.39, 10.3, 10.9, 11.3], "RPBE": [0.22, 0.22, 12.0, 12.3, 12.6], "log10_prefactor": 14.3}, {"step": "Rh* → Rh(s)", "reaction_energy_eV": {"rev-vdW-DF2": -1.55, "r²SCAN+rVV10": -1.62, "optB88-vdW": -1.47, "RPBE": -1.36}}]}]}, "competing_reactions": {"fastest_steps_of_each_reactant_and_ligand": {"Rh(EtCp)(CO)2*": [{"step": "Rh(EtCp)(CO)2* → Rh(EtCp)(CO)* + CO*", "values": "as above"}, {"step": "Rh(EtCp)(CO)2* → Rh(CO)2* + (EtCp)*", "note": "Its top is the highest of several saddles.", "rev-vdW-DF2": [-0.74, 0.33, 10.4, 10.8, 11.1], "r²SCAN+rVV10": [-0.96, 0.23, 11.5, 11.7, 11.9], "optB88-vdW": [-0.57, 0.37, 10.0, 10.5, 10.9], "RPBE": [-0.05, 0.88, 4.6, 6.0, 7.0], "bonds_at_the_saddle": "Rh–C 2.94 Å", "log10_prefactor": 13.7}, {"step": "Rh(EtCp)(CO)2* → Rh(cyclo[C(CHCH3)CHCHCHCH])(CO)2* + H*", "rev-vdW-DF2": [-0.81, 0.53, 8.9, 9.6, 10.1], "r²SCAN+rVV10": [-1.08, 0.5, 9.3, 9.9, 10.4], "optB88-vdW": [-0.56, 0.62, 8.0, 8.9, 9.5], "RPBE": [0.07, 0.83, 5.7, 7.0, 7.9], "bonds_at_the_saddle": "C–H 1.57 Å", "log10_prefactor": 14.3}, {"step": "Rh(EtCp)(CO)2* → Rh(EtCp)(CO)2(g)", "rev-vdW-DF2": [3.37, 3.37, -16.7, -10.5, -6.2], "r²SCAN+rVV10": [3.89, 3.89, -22.2, -15.1, -10.1], "optB88-vdW": [3.41, 3.41, -17.1, -10.9, -6.5], "RPBE": [1.35, 1.35, 4.8, 7.2, 8.9], "log10_prefactor": 19.1}], "HI*": [{"step": "HI* → H* + I*", "note": "Its lowest proposed path had no saddle. Any further barrier is the height of a pose on that path over the lowest one.", "rev-vdW-DF2": [-2.03, 0.0, 13.0, 13.1, 13.1], "r²SCAN+rVV10": [-2.27, 0.0, 13.0, 13.1, 13.1], "optB88-vdW": [-1.93, 0.0, 13.0, 13.1, 13.1], "RPBE": [-1.83, 0.0, 13.0, 13.1, 13.1], "log10_prefactor": 13.1}, {"step": "HI* + O* → OH* + I*", "rev-vdW-DF2": [-1.74, 0.0, 13.0, 12.8, 12.7], "r²SCAN+rVV10": [-1.98, 0.0, 13.0, 13.0, 12.9], "optB88-vdW": [-1.67, 0.0, 12.4, 12.4, 12.3], "RPBE": [-1.54, 0.11, 11.1, 11.3, 11.4], "bonds_at_the_saddle": "I–H 1.71 Å, H–O 1.87 Å", "log10_prefactor": 12.8}, {"step": "HI* → HI(g)", "rev-vdW-DF2": [0.76, 0.76, 6.8, 8.0, 8.9], "r²SCAN+rVV10": [0.9, 0.9, 5.3, 6.9, 7.9], "optB88-vdW": [0.77, 0.77, 6.7, 8.0, 8.9], "RPBE": [0.15, 0.15, 13.0, 13.1, 13.1], "log10_prefactor": 14.7}], "H2*": [{"step": "H2* → 2 H*", "rev-vdW-DF2": [-0.57, 0.02, 13.0, 13.1, 13.1], "r²SCAN+rVV10": [-0.62, 0.01, 13.0, 13.1, 13.1], "optB88-vdW": [-0.53, 0.04, 13.0, 13.1, 13.1], "RPBE": [-0.53, 0.03, 13.0, 13.1, 13.1], "bonds_at_the_saddle": "H–H 1.17 Å", "log10_prefactor": 13.3}, {"step": "H2* → H2(g)", "values": "as above"}], "(EtCp)*": [{"step": "(EtCp)* → cyclo[C(CHCH3)CHCHCHCH]* + H*", "rev-vdW-DF2": [-0.46, 0.34, 10.3, 10.8, 11.2], "r²SCAN+rVV10": [-0.56, 0.31, 10.7, 11.1, 11.4], "optB88-vdW": [-0.39, 0.43, 9.4, 10.1, 10.5], "RPBE": [-0.27, 0.48, 8.9, 9.7, 10.2], "bonds_at_the_saddle": "C–H 1.42 Å", "log10_prefactor": 13.8}], "CO*": [{"step": "CO* → CO(g)", "values": "as above"}, {"step": "CO* → C* + O*", "rev-vdW-DF2": [0.96, 2.8, -16.9, -11.8, -8.2], "r²SCAN+rVV10": [0.79, 2.83, -17.2, -12.1, -8.4], "optB88-vdW": [1.0, 2.84, -17.4, -12.2, -8.5], "RPBE": [1.24, 3.04, -19.5, -13.9, -10.0], "bonds_at_the_saddle": "C–O 1.86 Å", "log10_prefactor": 12.8}]}, "the_precursor_alone": {"about": "One dose and purge of the precursor on the clean face at 400 °C, in rev-vdW-DF2's simulation.", "gases_given_off_less_taken_up_per_nm2": {"H2(g)": 9.5, "CO(g)": 9.3, "Rh(EtCp)(CO)2(g)": -4.7, "cyclo[C(CHCH3)CHCHCHCH](g)": 1.8}, "left_on_each_nm2": {"CCHCHC(C)CHC*": 2.9}, "one_of_its_routes": "Rh(EtCp)(CO)2(g) → Rh(s) + cyclo[C(CHCH3)CHCHCHCH](g) + 2 CO(g) + 1/2 H2(g)", "steps": [{"step": "Rh(EtCp)(CO)2(g) → Rh(EtCp)(CO)2*", "values": "as above"}, {"step": "Rh(EtCp)(CO)2* → Rh(EtCp)(CO)* + CO*", "values": "as above"}, {"step": "Rh(EtCp)(CO)* → Rh(EtCp)* + CO*", "values": "as above"}, {"step": "Rh(EtCp)* → Rh(cyclo[C(CHCH3)CHCHCHCH])* + H*", "values": "as above"}, {"step": "Rh(cyclo[C(CHCH3)CHCHCHCH])* → Rh* + cyclo[C(CHCH3)CHCHCHCH]*", "values": "as above"}, {"step": "cyclo[C(CHCH3)CHCHCHCH]* → cyclo[C(CHCH3)CHCHCHCH](g)", "values": "as above"}, {"step": "CO* → CO(g)", "times": "2", "values": "as above"}, {"step": "2 H* → H2*, with no saddle by assumption", "times": "1/2", "values": "as above"}, {"step": "H2* → H2(g)", "times": "1/2", "values": "as above"}, {"step": "Rh* → Rh(s)", "values": "as above"}]}, "by_thermodynamics": {"about": "Each reactant's most favourable overall reaction by itself or with the film, whatever its rate, among the calculated solids and this network's gases, by rev-vdW-DF2's free energy at 300 °C.", "Rh(EtCp)(CO)2": {"reaction": "Rh(EtCp)(CO)2(g) → Rh(s) + 23/4 C(s) + CO2(g) + 9/4 CH4(g)", "electronic energy, and free energy at 200, 300 and 400 °C with each gas at 1 bar, in eV": {"rev-vdW-DF2": [-3.59, -4.76, -4.98, -5.18], "r²SCAN+rVV10": [-3.7, -4.86, -5.08, -5.29], "optB88-vdW": [-3.64, -4.8, -5.02, -5.23], "RPBE": [-2.69, -3.86, -4.08, -4.28]}, "agreement": "The functionals agree on the sign at 300 °C, where they differ by up to 1.00 eV, or 21% of its mean size."}, "HI": {"reaction": "1/3 Rh(s) + HI(g) → 1/3 RhI3(s) + 1/2 H2(g)", "electronic energy, and free energy at 200, 300 and 400 °C with each gas at 1 bar, in eV": {"rev-vdW-DF2": [-0.74, -0.26, -0.17, -0.08], "r²SCAN+rVV10": [-0.83, -0.35, -0.25, -0.16], "optB88-vdW": [-0.85, -0.37, -0.28, -0.19], "RPBE": [-0.3, 0.19, 0.28, 0.37]}, "agreement": "The functionals disagree on the sign at 300 °C, where they differ by up to 0.56 eV, or 229% of its mean size."}, "H2": "none"}, "decomposition_in_the_gas": {"method": "Single points in Gaussian bases in our DFT code, on PBE0-D3(BJ) structures, for the single steps that a search with the learned potential OrbMol-v2 found likeliest. Saddles have transition-state theory's rates, and bonds that break without one a ceiling, from rejoining at every collision. The rates are for 10 Pa of the vapour in 100 Pa of N2, and are forward ones alone, so less is lost where the products rejoin. Surfaces, chains and routes of several steps aren't counted, and can be far faster. Against 5 measured rates of silanes' and aluminium alkyls' eliminations at high pressure, the rates were off by a mean factor of 18.1 in ωB97M-V, 19.8 in PBE0-D3(BJ) and 86.0 in r²SCAN-D4. As free-energy barriers, in ωB97M-V, 8 differences between them of over 0.2 eV (0.68 on average) were 29% off, and 100% had the right sign. So ωB97M-V missed our pass mark (tenfold, with differences under 50% off and 85% right in sign). No transition metal's rate was checked, nor the slowing at low pressure. These rates aren't in the simulation.", "Rh(EtCp)(CO)2": {"fastest_at_400_°C": "Rh(EtCp)(CO)2 → Rh(EtCp)(CO) + CO", "log10 of a ceiling on the calculated channels' forward rate per second at 200, 300 and 400 °C": {"ωB97M-V": [-4.7, -0.7, 2.1], "PBE0-D3(BJ)": [-7.9, -3.3, -0.1], "r²SCAN-D4": [-9.3, -4.5, -1.1], "ωB97M(2)": [-7.3, -2.9, 0.3], "CCSD(T)": [-6.4, -2.1, 0.9]}}, "HI": {"fastest_at_400_°C": "HI → H + I", "log10 of a ceiling on the calculated channels' forward rate per second at 200, 300 and 400 °C": {"ωB97M-V": [-24.1, -18.8, -15.0], "PBE0-D3(BJ)": [-24.3, -18.9, -15.1], "r²SCAN-D4": [-24.6, -19.2, -15.3], "ωB97M(2)": [-24.9, -19.4, -15.6], "CCSD(T)": [-25.1, -19.6, -15.7]}}, "H2": {"fastest_at_400_°C": "H2 → 2 H", "log10 of a ceiling on the calculated channels' forward rate per second at 200, 300 and 400 °C": {"ωB97M-V": [-39.8, -31.6, -25.8], "PBE0-D3(BJ)": [-38.0, -30.1, -24.5], "r²SCAN-D4": [-39.4, -31.3, -25.6], "ωB97M(2)": [-39.8, -31.6, -25.8], "CCSD(T)": [-40.2, -31.9, -26.1]}}}}, "simulated_growth": {"about": "Simulated every 25 °C. Growth is the metal's atoms a nm² in the last cycle, and counts from 0.15. It's unlimited, as in chemical vapour deposition, if it's over 30 or if a dose of the precursor by itself still deposits over a quarter as much after 200 to 1,900 s of it, on the shared steps, which lack any traps or routes that this cycle's add. That deposit may then still be changing, by tenfold or more. What one reactant deposits otherwise is named at about that share, and etching is a net loss of the metal. Such rates assume an endless supply of gas. Self-limited growth needn't be saturated, since the cycle may clear the residues that stop a reactant by itself. A window is where growth is self-limited, the metal's share of the deposit is within 9 at.% of the film's, the precursor doesn't go on depositing with its residues, and no foreign solid is named. One is named only if it's favoured at the end of every dose (in unlimited growth, of the precursor's), among the elements and the incomplete set of compounds, nearly all binary, that were calculated. The face also has to hold over one atom a nm² of each of its foreign elements, even if only in whole ligands, so a solid may be favoured within a window too. Of several, the one that gains most for each of its atoms is named, though another may be more stable. Wherever growth passed those tests as self-limited, up to five cycles were also run with the precursor's dose 100 times as long, and likewise with that of any co-reactant with Al or Zn. The precursor's part of a deposit is its metal, and that co-reactant's is all the rest. Unless that part was then under 4.5 atoms a nm², or under 7.5 times the usual growth, whole runs followed with the dose 10 and 100 times as long, and one that swings gives its mean. A rise from one length to the next is steep if each usual dose's length adds over 0.15 atoms a nm², and over a quarter of the usual growth. Growth doesn't count as self-limited where that part passes 45 atoms a nm² (80 for the precursor on a metal, with a co-reactant of Si or B, or with one of Al or Zn where the precursor alone deposits under 0.15) with or after a steep rise, even if it then levels off. Where the hundredfold dose gave under 45, but over 13.5 and over 22.5 times the usual growth, a dose 1,000 times as long was run too, which counts only if its own rise is steep. All those runs start from the clean face, which a longer dose can poison sooner, so a rise can be missed. The amounts are given up to 400 °C, and not for the further runs. All four functionals put every checked deposition from a halide, a carbonyl or RuO4 too far uphill, by about half of its enthalpy's mean size, so a lack of growth, or etching, may be false even where they agree.", "doubt": "The precursor's carbon has no sink in the model's main runs, so any that stays shuts the face, and limits the growth by assumption. A lack of deposition by the precursor alone, or a window's upper end, is therefore no sign that it's stable. In the other limit, if its carbon can also become graphite with no barrier, which may be too easy, the precursor alone first goes on depositing at 325 °C in rev-vdW-DF2. Only bare C atoms and chains become graphite, so any other fragments can jam the face, and delay that by over 100 K.", "rev-vdW-DF2": {"outcomes": {"50 to 100 °C": "no growth of Rh", "125 to 150 °C": "self-limited growth", "175 to 225 °C": "self-limited growth, with solid C favoured", "250 °C": "no growth of Rh, with solid C favoured", "275 to 300 °C": "self-limited growth, with solid C favoured", "325 to 550 °C": "self-limited growth", "575 to 650 °C": "unlimited growth, with solid C favoured"}, "°C": [100, 150, 200, 250, 300, 350, 400], "Rh in a cycle": [3.1, 4.1, 4.7], "Rh from the precursor alone, with no sink for its carbon": [0, 0, 0, 0.0074, 0.013, 0.021, 0.024], "Rh from the precursor alone, if its residues can form solids, and its carbon graphite, with no barrier": [0, 0, 0, 12, 17], "still_changing_in_the_last_cycle": "225 to 250 °C", "earlier_cycles_that_did_grow_where_the_last_doesn't,_if_ten_or_more": {"250 °C": 50}, "C left in broken ligands by its first dose": [15, 20, 20, 20, 20, 20, 20], "at_100_°C_where_the_cycles_give_no_growth": {"left_on_each_nm2": {"I*": 7.0, "cyclo[C(CHC)CHCHCHCH]*": 2.8, "H*": 0.19, "CCHCHC(C)CHC*": 0.077}, "most_limiting_step": "cyclo[C(CHCH3)CHCHCHCH]* → cyclo[C(CHCH3)CHCHCHCH](g), in the dose and purge of HI. Its barrier on the bare face is 3.64 eV. Made ten times faster both ways, it raises the growth a few cycles later from 0.1 to 0.18, the most of 11 tried that pile up no residue. Over the last 20 of 200 more cycles the mean growth is 0.18 with that haste, and 0.1 without."}}, "r²SCAN+rVV10": {"outcomes": {"50 °C": "no growth of Rh, with solid RhI3 favoured", "75 to 125 °C": "no growth of Rh", "150 to 225 °C": "self-limited growth", "250 °C": "no growth of Rh, with solid C favoured", "275 °C": "no growth of Rh", "300 to 600 °C": "self-limited growth", "625 to 650 °C": "unlimited growth, with solid C favoured"}, "°C": [100, 150, 200, 250, 300, 350, 400], "Rh in a cycle": [0.03, 0.2, 0.27, 0.096, 3.0, 3.1, 3.1], "Rh from the precursor alone, with no sink for its carbon": [0.0077, 0, 0, 0, 0, 0, 0], "Rh from the precursor alone, if its residues can form solids, and its carbon graphite, with no barrier": [0.0077, 0, 0, 0, 0.022, 0.068, 7.9], "still_changing_in_the_last_cycle": "250 °C", "earlier_cycles_that_did_grow_where_the_last_doesn't,_if_ten_or_more": {"250 °C": 48}, "C left in broken ligands by its first dose": [14, 19, 21, 21, 21, 21, 21], "at_125_°C_where_the_cycles_give_no_growth": {"left_on_each_nm2": {"I*": 7.0, "H*": 4.3, "cyclo[C(CHC)CHCHCHCH]*": 2.5, "CCHCHC(C)CHC*": 0.33}}}, "optB88-vdW": {"outcomes": {"50 °C": "no growth of Rh, with solid RhI3 favoured", "75 °C": "no growth of Rh", "100 °C": "self-limited growth", "125 to 300 °C": "self-limited growth, with solid C favoured", "325 to 475 °C": "self-limited growth", "500 to 650 °C": "unlimited growth, with solid C favoured"}, "°C": [100, 150, 200, 250, 300, 350, 400], "Rh in a cycle": [0.22, 1.1, 1.2, 1.2, 9.1, 14, 18], "Rh from the precursor alone, with no sink for its carbon": [0.011, 0.011, 0.029, 0.028, 0.033, 0.053, 0.37], "Rh from the precursor alone, if its residues can form solids, and its carbon graphite, with no barrier": [0.011, 0.011, 0.27, 0.61, 110, 130], "atoms a nm² in a cycle with longer doses of Rh(EtCp)(CO)2": {"225 °C, where a longer dose's amounts are still changing": {"times as long": [1, 10, 100], "Rh": [1.3, 4.3, 14]}}, "C left in broken ligands by its first dose": [15, 20, 20, 20, 20, 20, 20], "at_75_°C_where_the_cycles_give_no_growth": {"left_on_each_nm2": {"I*": 7.0, "cyclo[C(CHC)CHCHCHCH]*": 2.7, "CO*": 0.21}, "most_limiting_step": "cyclo[C(CHCH3)CHCHCHCH]* → cyclo[C(CHCH3)CHCHCHCH](g), in the dose and purge of Rh(EtCp)(CO)2. Its barrier on the bare face is 3.50 eV. Made ten times faster both ways, it raises the growth a few cycles later from 0.098 to 0.16, the most of 8 tried that pile up no residue. Over the last 20 of 200 more cycles the mean growth is 0.16 with that haste, and 0.098 without."}}, "RPBE": {"outcomes": {"50 °C": "no growth of Rh", "75 to 100 °C": "unlimited growth, with solid C favoured", "125 °C": "growth, with solid C favoured; the deposit rises steeply with a longer dose of Rh(EtCp)(CO)2, to several layers", "150 to 650 °C": "unlimited growth, with solid C favoured"}, "°C": [100, 150, 200, 250, 300, 350, 400], "Rh in a cycle": [4.5, 36, 2.7, 390, 1300, 1300, 1000], "Rh from the precursor alone, with no sink for its carbon": [1.1, 0.35, 7.7, 10, 9.5, 28, 70], "Rh from the precursor alone, if its residues can form solids, and its carbon graphite, with no barrier": [1.1, 0.47, 120, 1800, 3800, 13000], "atoms a nm² in a cycle with longer doses of Rh(EtCp)(CO)2": {"125 °C": {"times as long": [1, 10, 100], "Rh": [20, 130, 410]}}, "still_changing_in_the_last_cycle": "150 to 175 °C", "C left in broken ligands by its first dose": [0.42, 4.9, 16, 16, 16, 17, 15], "at_50_°C_where_the_cycles_give_no_growth": {"left_on_each_nm2": {"CO*": 7.7, "I*": 4.9}, "most_limiting_step": "CO* → CO(g), in the dose and purge of Rh(EtCp)(CO)2. Its barrier on the bare face is 1.58 eV. Made ten times faster both ways, it raises the growth a few cycles later from 0.054 to 0.29, the most of 9 tried that pile up no residue. Over the last 20 of 200 more cycles the mean growth is 0.29 with that haste, and 0.054 without."}}, "rev-vdW-DF2, if every adsorbate crowds every other": {"50 to 150 °C": "no growth of Rh", "175 to 325 °C": "self-limited growth, with solid C favoured", "350 to 475 °C": "self-limited growth", "500 to 650 °C": "unlimited growth, with solid C favoured"}, "rev-vdW-DF2, if a metal atom can join or leave the film with one halogen, as at a kink": {"50 to 100 °C": "no growth of Rh", "125 to 150 °C": "self-limited growth", "175 to 225 °C": "self-limited growth, with solid C favoured", "250 °C": "no growth of Rh, with solid C favoured", "275 to 300 °C": "self-limited growth, with solid C favoured", "325 to 550 °C": "self-limited growth", "575 to 650 °C": "unlimited growth, with solid C favoured"}}, "one_simulated_cycle": {"about": "Cycle 3 of rev-vdW-DF2's simulation at 350 °C, on each nm². Only the largest amounts are given.", "doses": [{"dose": "Rh(EtCp)(CO)2", "gases_given_off_less_taken_up": {"H2(g)": 9.2, "CO(g)": 8.2, "Rh(EtCp)(CO)2(g)": -4.1, "cyclo[C(CHCH3)CHCHCHCH](g)": 1.2}, "left_after_its_purge": {"I*": 4.3, "CCHCHC(C)CHC*": 2.9}}, {"dose": "HI", "gases_given_off_less_taken_up": {"HI(g)": -41000, "H2(g)": 21000, "I2(g)": 21000, "I(g)": 3.1, "C2H2(g)": 0.064}, "left_after_its_purge": {"I*": 6.6, "CCHCHC(C)CHC*": 2.8, "CCHCHC*": 0.12}}, {"dose": "H2", "gases_given_off_less_taken_up": {"H2(g)": -34, "CH4(g)": 18, "HI(g)": 2.4, "C2H4(g)": 0.47, "cyclo[C(CHCH3)CHCHCHCH](g)": 0.17}, "left_after_its_purge": {"I*": 4.3, "C*": 0.052}}]}, "simulated_window_up_to_400_°C": {"rev-vdW-DF2": "125 to 150 and 325 to 400 °C", "r²SCAN+rVV10": "150 to 225 and 300 to 400 °C", "optB88-vdW": "100 and 325 to 400 °C", "RPBE": "none", "agreement": "The functionals disagree on whether there is one.", "rev-vdW-DF2, if every adsorbate crowds every other": "350 to 400 °C", "rev-vdW-DF2, if a metal atom can join or leave the film with one halogen, as at a kink": "125 to 150 and 325 to 400 °C", "what the precursor's own deposition leaves of each window if its carbon can also become graphite with no barrier": {"rev-vdW-DF2": "125 to 150 and 325 °C", "r²SCAN+rVV10": "150 to 225 and 300 to 350 °C", "optB88-vdW": "100 and 325 °C"}, "caveat": "Within rev-vdW-DF2's window, a long dose of the precursor by itself favours solid C. It might go on decomposing on that solid, which the model can't show, so a real window may end far lower.", "solids_within_a_cycle": "At 350 °C rev-vdW-DF2 favours solid C after Rh(EtCp)(CO)2, by 0.94 eV an atom; and C after HI, by 0.82 eV an atom. The model keeps such atoms on top, for another dose to remove, so a real film may be less pure, or that solid.", "self-limited growth, without the window's other conditions": {"rev-vdW-DF2": "125 to 225 and 275 to 400 °C", "r²SCAN+rVV10": "150 to 225 and 300 to 400 °C", "optB88-vdW": "100 to 400 °C", "RPBE": "none"}}}